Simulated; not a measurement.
{"formula": "CaNiGa4", "space_group": "Cmcm", "property": "surface energy and work function", "of": {"face": "(1 1 2)", "termination": "Ga, with Ni at 0.18 Å beneath it as cut"}, "method": {"name": "r²SCAN on a slab", "program": "dft", "known_error": "In our r²SCAN tests, work functions were 0.2 eV too low on average and up to 0.7 (37 faces of 16 crystals), and five elements' mean surface energies within 21% of measurement; compounds' are untested."}, "notes": ["The slab has no spin, so any moment that Ni would take up at the face is left out.", "The surface stress is rough: in our test on one face of a metal, it went from 0.8 to 1.9 N/m with the mesh and the thickness.", "The cut breaks 17.2 Ca–Ga (3.02 to 3.38 Å), 17.2 Ga–Ga (2.60 to 3.29 Å), 7.4 Ni–Ga (2.41 to 2.48 Å) and 2.5 Ca–Ni (3.13 Å) bonds per nm², for the two new faces together.", "The slab is bare and stoichiometric. A learned potential (PET-OMat) chose its cut and starting positions, from which r²SCAN relaxed it. A reconstruction may have been missed, and no other thickness was tried."], "values": {"surface_energy_J_per_m2": 1.02, "work_function_eV": 3.99, "tensile_surface_stress_averaged_over_directions_N_per_m": 0.8, "outer_atoms_move_out_from_slab_middle_A": {"Ga": -0.07}}, "structure": {"cell": {"a": 4.073, "b": 15.355, "c": 6.578}, "sites": [["Ca", "4c", 0, 0.3785, 0.25], ["Ni", "4c", 0, 0.7234, 0.25], ["Ga", "4a", 0, 0, 0], ["Ga", "4c", 0, 0.5716, 0.25], ["Ga", "8f", 0, 0.1876, 0.0526]], "relaxed_in": "r²SCAN", "starting_structure": "a calculated one from the Open Quantum Materials Database", "slab": {"atoms": 60, "thickness_A": 12.6, "surface_cell": {"a": 7.94, "b": 10.47, "gamma": 101.5}}}, "ground_state": {"method": "r²SCAN", "program": "dft", "energy_above_hull_meV_per_atom": 42, "magnetic_order": "none"}, "run_times": {"this_property": ["The learned potential PET-OMat, first guess at the structure, which DFT may not use (12 atoms): 8 s on 4 vCPUs (Intel Xeon).", "The learned potential PET-OMat, screening and relaxations of candidate slabs, 3 runs (at most 112 atoms): from 36 s (1 face) to 4.0 min (14 faces) on 16 vCPUs, summing to 5.3 min.", "r²SCAN relaxation in a fixed cell, 3 runs (cell with vacuum): from 78 s (48 atoms, 30 k-points, 9 steps) to 2.0 min (72 atoms, 18 k-points, 4 steps) on 16 vCPUs, summing to 4.8 min.", "r²SCAN relaxation in a fixed cell (24 atoms, 54 k-points, cell with vacuum, 5 steps): 5 s on one H100 GPU.", "r²SCAN single point, 2 runs (cell with vacuum): 1.9 min (72 atoms, 36 k-points) and 2.1 min (60 atoms, 42 k-points) on 16 vCPUs (Intel Xeon).", "r²SCAN single point, 6 runs: from 98 s (12 atoms, 1,134 k-points) to 7.5 min (12 atoms, 1,152 k-points) on 4 vCPUs, summing to 21 min.", "Together these used 5.2 vCPU-hours and 5 s of an H100.", "These runs were for 4 cuts of its faces together."]}}